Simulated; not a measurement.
{"formula": "Ni2As", "space_group": "P4/nmm", "property": "plasma frequency and Fermi velocity", "method": {"name": "r²SCAN", "program": "The DFT code and BoltzTraP2 26.3.1", "known_error": "In our tests on 28 metals, its plasma frequencies missed the measured ones by 13% in the median and were mostly too high, most of all in the magnets Fe and FeSn, at 1.7 and 2.6 times the measured."}, "notes": ["BoltzTraP2 interpolated the bands from 1620 irreducible k-points. The sums over the Fermi surface are at 300 K, without spin–orbit coupling. The plasma frequency is Drude's, unscreened. All electrons are taken to have one mean free path λ, which isn't calculated. Correlations that make electrons heavier are left out."], "caution": "The crystal's structure or ground state is in some doubt; see the notes after the results.", "values": {"plasma_frequency_eV": 5.04, "rms_fermi_velocity_1e5_m_per_s": 3.69, "resistivity_times_mean_free_path_1e-16_ohm_m2": 7.83, "lowest_plasma_frequency_eV": 4.66, "highest_plasma_frequency_eV": 5.22, "resistivity_times_mean_free_path_along_best_axis_1e-16_ohm_m2": 7.44, "resistivity_times_mean_free_path_along_worst_axis_1e-16_ohm_m2": 8.75}, "structure": {"origin_choice": 2, "cell": {"a": 3.576, "c": 5.803}, "sites": [["Ni", "2a", 0.75, 0.25, 0], ["Ni", "2c", 0.25, 0.25, 0.3352], ["As", "2c", 0.25, 0.25, 0.7297]], "relaxed_in": "r²SCAN", "starting_structure": "a calculated one from the Alexandria database"}, "ground_state": {"method": "r²SCAN", "program": "dft", "energy_above_hull_meV_per_atom": 43, "magnetic_order": "none"}, "notes_on_the_results": {"notes": ["The plasma frequency is 5.22 eV in the ab plane and 4.66 along c, with a root mean square of 5.04. On their own k-mesh, these sums have 0.88 states per eV and atom at the Fermi level.", "The resistivity times λ is 7.44 × 10⁻¹⁶ Ω m² in the ab plane and 8.75 along c, with a harmonic mean of 7.83.", "The remaining notes are on the crystal's structure and ground state.", "Another structure of this formula, one built by analogy with a form of Pd₂As, in space group Cmc2_1, lies 33 meV per atom below the crystal."]}, "run_times": {"this_property": ["r²SCAN single point with band energies, 5 runs (6 atoms, 576 k-points): from 11 s to 25 s (both of those: bands at 320 k-points) on 4 vCPUs, summing to 84 s.", "r²SCAN single point with band energies, 2 runs (6 atoms, 576 k-points): 6 s (bands at 600 k-points) and 26 s (bands at 1,620 k-points) on 16 vCPUs.", "BoltzTraP2, band interpolation and Boltzmann transport, 4 runs (6 atoms, 5 bands): from 4 s (105 irreducible k-points) to 18 s (1,620 irreducible k-points) on 4 vCPUs (Intel Xeon), summing to 33 s.", "Together these used 16 vCPU-minutes."]}}